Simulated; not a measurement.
{"formula": "CdSnP2", "space_group": "I-42d", "property": "point defect", "of": {"defect": "Cd on Sn's site"}, "method": {"name": "HSE06 supercell at one k-point, with the atoms held where r²SCAN+rVV10 left them after a search in PBEsol, and corrected for its size", "program": "VASP 6.6.1, with our DFT code for the band gap and the permittivities, and pydefect 0.10.1 for the correction", "known_error": "This sort of defect wasn't checked systematically, but donors' levels deeper than 0.1 eV were 0.3 eV from measured ones on average, and anion vacancies' 0.5 eV."}, "notes": ["Charges from +2 to −2 were calculated, in a supercell of 48 atoms whose images lie 11.0 Å apart. There, at one mean-value k-point, away from Γ, VASP relaxed 15 defect structures with PBEsol, and then, with r²SCAN+rVV10, the best at each charge that the defect held. A relaxation stops, often at its first step in the second functional, once it is predicted to gain under 4 meV more in the first or 8 meV in the second, and that gain is counted. One that runs out of steps may have up to 50 meV left. The size correction (after Kumagai and Oba) uses a static permittivity of 13.2 to 13.4 by axis.", "VASP then ran HSE06 on four of the defect's structures and on the perfect cell, with the atoms held. Those are the states that were stable in r²SCAN or might become so, and the hybrid hasn't tested any other charge. The valence-band top is the perfect cell's highest level, moved by r²SCAN's step from its k-point to the true top, and the gap of 1.2 eV is HSE06's by our DFT code. These values leave out spin–orbit coupling, which hardly changes the ground state's gap.", "This Cd has no valence electron left to give once the defect's charge is −2, so at 0 the further holes are on the host's atoms, some of which may have formed a new bond. Only the nearest neighbours are listed, so longer bonds may be left out."], "caution": "Some of these results are doubtful; see the notes after them.", "values": {"host_band_gap_eV": 1.2, "stable_charges": [0, -1, -2], "transition_levels": [{"charges": "0/-1", "above_valence_band_eV": null, "below_conduction_band_eV": null}, {"charges": "-1/-2", "above_valence_band_eV": null, "below_conduction_band_eV": null}]}, "structure": {"cell": {"a": 5.91, "c": 11.553}, "sites": [["Cd", "4a", 0, 0, 0], ["Sn", "4b", 0, 0, 0.5], ["P", "8d", 0.2571, 0.25, 0.125]], "relaxed_in": "r²SCAN+rVV10", "starting_structure": "a calculated one from the Materials Project"}, "ground_state": {"method": "r²SCAN+rVV10", "program": "our DFT code", "energy_above_hull_meV_per_atom": 0, "magnetic_order": "none"}, "notes_on_the_results": {"notes": ["A carrier is widely spread in the hybrid. In so small a cell its exchange with itself and the size correction then make its level too deep, so that isn't settled. In our tests such acceptors came out 0.15 to 0.35 eV deeper than measured.", "As the Fermi level rises through the gap, the defect's charge goes from 0 to −1, then −2. (0/−1) isn't settled, and came out 0.20 eV above the valence-band top and 1.00 eV below the conduction-band bottom. (−1/−2) isn't settled, and came out 0.53 eV above the valence-band top and 0.67 eV below the conduction-band bottom. No positive state was found to be stable in the gap (though the crossing (+1/0) lies only 0.13 eV inside the valence band).", "Counting from the valence-band top, the study from r²SCAN+rVV10's energies, in the same gap, has (0/−1) at 0.07 eV; (−1/−2) at 0.39 eV.", "At a charge of −2, it has 4 P at 2.53 Å, where Sn had 4 P at 2.52 Å. At a charge of −1, with one unpaired electron and 35% of the atoms' spin on two P, it has 4 P at 2.51 to 2.56 Å, where Sn had 4 P at 2.52 Å. At a charge of 0, it has 4 P at 2.43 to 2.65 Å, where Sn had 4 P at 2.52 Å, and lies 0.7 Å off the site, and 2 P atoms have moved 0.9 to 1.0 Å off their sites.", "At a charge of −1 a carrier has a wide orbital, which in so small a cell gains up to 0.11 eV too much by exchange with itself, so it may be bound that much less.", "The remaining notes are on the crystal's structure and ground state.", "At its size, the gap in r²SCAN+rVV10 is typically 20 to 40% too narrow, by our tests, and can be under half the real one."]}, "run_times": {"this_property": ["Our DFT code, r²SCAN single point, 2 runs (8 atoms): 8 s (75 k-points) and 13 s (200 k-points) on 4 vCPUs (AMD EPYC).", "Our DFT code, r²SCAN single point with band energies, 3 runs (8 atoms): from 8 s (5×5×5 k-mesh, bands at 4 k-points) to 20 s (147 k-points, bands at 70 k-points) on 4 vCPUs (AMD EPYC), summing to 37 s.", "Our DFT code, HSE06 single point (8 atoms, 75 k-points): 27 s on 16 vCPUs (AMD EPYC).", "Our DFT code, r²SCAN DFPT Γ-point phonons, permittivity and Born charges with their ground state (8 atoms, 147 k-points, 147-point k-mesh for the density and further k-points of its own for the field's response): 46 s on 16 vCPUs (AMD EPYC).", "pydefect, finite-size charge corrections, 18 runs: 2 to 3 s each on 4 vCPUs (AMD EPYC), summing to 41 s.", "Its runs, timed or not, include those on the perfect crystal, and the semilocal search for the defect's structures."]}}